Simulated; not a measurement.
{"formula": "RhGa", "space_group": "Pm-3m", "property": "surface energy and work function", "of": {"face": "(1 1 1)", "terminations": ["Ga, with Rh at 0.87 Å beneath it as cut", "Rh, with Ga at 0.87 Å beneath it as cut"]}, "method": {"name": "r²SCAN on a slab", "program": "dft", "known_error": "In our r²SCAN tests, work functions were 0.2 eV too low on average and up to 0.7 (37 faces of 16 crystals), and five elements' mean surface energies within 21% of measurement; compounds' are untested."}, "notes": ["The surface stress is rough: in our test on one face of a metal, it went from 0.8 to 1.9 N/m with the mesh and the thickness.", "The cut breaks 38.4 Rh–Ga (2.60 Å), 19.2 Ga–Ga (3.00 Å) and 19.2 Rh–Rh (3.00 Å) bonds per nm², for the two new faces together.", "The slab's two sides differ, so its energy and stress are their means, and any pair of numbers is in the order of the terminations.", "The slab is bare and stoichiometric. A learned potential (PET-OMat) chose its cut and starting positions, from which r²SCAN relaxed it, with its middle held. A reconstruction may have been missed, and no other thickness was tried."], "structure": {"cell": {"a": 3.003}, "sites": [["Rh", "1a", 0, 0, 0], ["Ga", "1b", 0.5, 0.5, 0.5]], "relaxed_in": "r²SCAN", "starting_structure": "a measured one from the Crystallography Open Database", "slab": {"atoms": 18, "thickness_A": 15.6, "surface_cell": {"a": 4.25, "b": 4.25, "gamma": 60.0}}}, "values": {"mean_surface_energy_J_per_m2": 1.69, "work_function_eV": [4.76, 4.59], "mean_tensile_surface_stress_averaged_over_directions_N_per_m": 3.0, "outer_atoms_move_out_from_slab_middle_A": [{"Ga": -0.03}, {"Rh": -0.23}]}, "ground_state": {"method": "r²SCAN", "program": "dft", "energy_above_hull_meV_per_atom": 0, "magnetic_order": "none"}, "notes_on_the_results": {"notes": ["Another cut of this face gives 1.59 J/m².", "Another cut of this face gives 1.65 J/m²."]}, "run_times": {"this_property": ["The learned potential PET-OMat, first guess at the structure, which DFT may not use (2 atoms): 8 s on 4 vCPUs (AMD EPYC).", "The learned potential PET-OMat, screening and relaxations of candidate slabs, 3 runs (at most 112 atoms): from 15 s (1 face) to 36 s (7 faces) on 16 vCPUs (Intel Xeon), summing to 68 s.", "r²SCAN relaxation in a fixed cell, 2 runs (cell with vacuum): 24 s (20 atoms, 81 k-points, 4 steps) and 55 s (14 atoms, 108 k-points, 5 steps) on 4 vCPUs.", "r²SCAN relaxation in a fixed cell, 3 runs (cell with vacuum): from 18 s (18 atoms, 81 k-points, 5 steps) to 40 s (36 atoms, 45 k-points, 6 steps) on 16 vCPUs (AMD EPYC), summing to 87 s.", "r²SCAN single point, 5 runs (cell with vacuum): from 17 s (18 atoms, 169 k-points) to 69 s (36 atoms, 104 k-points) on 16 vCPUs (AMD EPYC), summing to 3.7 min.", "r²SCAN single point, 4 runs: from 8 s (4 atoms, 3,718 k-points) to 48 s (4 atoms, 3,952 k-points) on 4 vCPUs, summing to 1.7 min.", "Together these used 1.9 vCPU-hours.", "These runs were for 5 cuts of its faces together."]}}